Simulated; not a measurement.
{"formula": "Ca5Sn2Sb", "space_group": "I4/mcm", "property": "orbital make-up of the electronic states", "method": {"name": "r²SCAN, with Löwdin's projections of the states", "program": "our DFT code", "known_error": "In our tests on 61 crystals, our DFT code and VASP agreed within 0.05 eV on a centre and 1 point on a share nine times in ten, but another choice of orbitals often changes a share by 10 to 60% of itself, and typically moves a centre by 0.1 eV, or by 0.3 for an early metal's d and 0.7 for a metal's p."}, "notes": ["Our DFT code projects the states on free atoms' orbitals, made orthogonal by Löwdin's method, and our own script averages over energy, so counts and shares are approximate.", "A shell's centre is the mean energy of the middle 80% of its filled states, over all its element's atoms, and its marks are the means around their 10% and 90% points. Its count includes its share of the bonds, so a formally empty shell has one too.", "Energies are from the valence-band top, and states are counted down to −17 eV. A shell may have gaps between its marks, so its centre is a mean and needn't be a level. Weight in a distant band can pull a mark far out, and the centre too.", "The shares of the highest filled and the lowest empty state are means over any states that are degenerate with them. Those within 0.3 eV can differ, since a flatter band nearby can outweigh that state.", "The rest of the states lies in shells that aren't named, such as most elements' outer s, or in no orbital, as between the atoms. Most metals' empty p shells aren't projected on, so their neighbours' counts and shares take in part of that weight.", "The empty d shell of Ca is projected on for the shares, and not for the counts.", "The d shell of Ca is wide enough to take in part of the neighbours' states, so its weight in the filled states can be too high.", "These states are calculated without spin–orbit coupling, which would split Sb 5p and Sn 5p.", "The remaining notes are on the crystal's structure and ground state.", "r²SCAN can choose the wrong magnetic order, or give one to a crystal that really has none."], "caution": "The crystal's structure or ground state is in some doubt; see the notes after the results.", "structure": {"cell": {"a": 8.151, "c": 15.023}, "sites": [["Ca", "4c", 0, 0, 0], ["Ca", "16l", 0.168, 0.668, 0.1454], ["Sn", "8h", 0.3731, 0.8731, 0], ["Sb", "4a", 0, 0, 0.25]], "relaxed_in": "r²SCAN", "starting_structure": "a calculated one from the Alexandria database"}, "values": {"filled_shells": {"Sn 5s": {"electrons_per_atom": 1.6, "centre_eV": -7.15, "lower_mark_eV": -8.3, "upper_mark_eV": -4.7}, "Sn 5p": {"electrons_per_atom": 4.1, "centre_eV": -1.66, "lower_mark_eV": -3.6, "upper_mark_eV": -0.6}, "Sb 5s": {"electrons_per_atom": 1.8, "centre_eV": -9.14, "lower_mark_eV": -9.3, "upper_mark_eV": -7.9}, "Sb 5p": {"electrons_per_atom": 4.9, "centre_eV": -2.31, "lower_mark_eV": -3.2, "upper_mark_eV": -1.2}}, "shares_within_0.3_eV_of_the_valence_band_top_percent": {"Ca 3d": 53, "Sb 5p": 10, "Sn 5p": 8, "Sn 5s": 1, "the rest": 27}, "shares_within_0.3_eV_of_the_conduction_band_bottom_percent": {"Ca 3d": 58, "Sn 5p": 8, "Sb 5p": 1, "Sn 5s": 1, "Sb 5s": 1, "the rest": 31}, "shares_of_the_highest_filled_state_percent": {"Ca 3d": 58, "Sb 5p": 12, "Sn 5p": 4, "Sn 5s": 1, "the rest": 24}, "shares_of_the_lowest_empty_state_percent": {"Ca 3d": 68, "Sn 5p": 3, "Sn 5s": 1, "Sb 5s": 1, "the rest": 28}}, "ground_state": {"method": "r²SCAN", "program": "our DFT code", "energy_above_hull_meV_per_atom": 10, "magnetic_order": "antiferromagnetic"}, "notes_on_the_results": {"notes": ["The remaining notes are on the crystal's structure and ground state.", "The ground state's band edges weren't searched for again with spin–orbit coupling, so its gap with that may be too wide.", "In r²SCAN, a gap as narrow as this crystal's is often half the real one, or less."]}, "run_times": {"this_property": ["Our DFT code, r²SCAN single point with density of states, 2 runs (32 atoms, 48 k-points, 196-point k-mesh for the density of states, spin-polarised): 2.3 to 2.4 min each on 16 vCPUs (AMD EPYC).", "Of these, the runs added for the analysis of the shells (methods run: r²SCAN) used 38 vCPU-minutes.", "Of these, the runs added for the analysis of the band edges (methods run: r²SCAN) used 37 vCPU-minutes.", "A calculation may also rest on runs that weren't added for it."]}}